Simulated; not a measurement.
{"formula": "ScCo4In", "space_group": "F-43m", "property": "orbital make-up of the electronic states", "method": {"name": "r²SCAN, with Löwdin's projections of the states", "program": "our DFT code", "known_error": "In our tests on 61 crystals, our DFT code and VASP agreed within 0.05 eV on a centre and 1 point on a share nine times in ten, but another choice of orbitals often changes a share by 10 to 60% of itself, and typically moves a centre by 0.1 eV, or by 0.3 for an early metal's d and 0.7 for a metal's p."}, "notes": ["Our DFT code projects the states on free atoms' orbitals, made orthogonal by Löwdin's method, and our own script averages over energy, so counts and shares are approximate.", "A shell's centre is the mean energy of the middle 80% of its filled states, over all its element's atoms, and its marks are the means around their 10% and 90% points. Its count includes its share of the bonds, so a formally empty shell has one too.", "Energies are from the Fermi level, and states are counted down to −12 eV, or −17 for Sc 3d, In 5s and In 5p. A shell may have gaps between its marks, so its centre is a mean and needn't be a level. Weight in a distant band can pull a mark far out, and the centre too.", "Densities of states are of both spins, and are converged to about 5%, except beside narrow peaks and in dips. Those at the Fermi level are averaged over about 0.1 eV, so beside a steep edge they take in its tail.", "The rest of the states lies in shells that aren't named, such as most elements' outer s, or in no orbital, as between the atoms. Most metals' empty p shells aren't projected on, so their neighbours' counts and shares take in part of that weight.", "The d shell of Sc is wide enough to take in part of the neighbours' states, so its weight in the filled states and at the Fermi level can be too high.", "These states are calculated without spin–orbit coupling, which would split In 5p.", "The remaining notes are on the crystal's structure and ground state.", "r²SCAN puts the magnetic metals Cr, Fe and Co too low in energy beside many of their compounds, so one that has been made can seem unstable, most of all where that element is among its competing phases.", "r²SCAN can give a metal moments that are too large, or that the real one lacks, and can choose the wrong order."], "structure": {"cell": {"a": 6.929}, "sites": [["Sc", "4a", 0, 0, 0], ["Co", "16e", 0.6258, 0.6258, 0.6258], ["In", "4c", 0.25, 0.25, 0.25]], "relaxed_in": "r²SCAN", "starting_structure": "a calculated one from the Alexandria database"}, "values": {"filled_shells": {"Sc 3d": {"electrons_per_atom": 2.0, "centre_eV": -2.33, "lower_mark_eV": -5.4, "upper_mark_eV": -0.5}, "Co 3d": {"electrons_per_atom": 7.8, "centre_eV": -2.78, "lower_mark_eV": -4.5, "upper_mark_eV": -1.0}, "In 5s": {"electrons_per_atom": 1.2, "centre_eV": -6.85, "lower_mark_eV": -8.6, "upper_mark_eV": -2.8}, "In 5p": {"electrons_per_atom": 2.8, "centre_eV": -3.51, "lower_mark_eV": -6.1, "upper_mark_eV": -0.7}}, "states_at_the_fermi_level_per_eV_per_atom": 1.07, "mean_states_per_eV_per_atom_in_ranges_from_the_fermi_level": {"−1.5 to 0 eV": 0.78, "−0.3 to 0 eV": 0.75, "0 to 0.3 eV": 1.3, "0 to 1.5 eV": 0.88}, "shares_at_the_fermi_level_percent": {"Co 3d": 80, "In 5p": 7, "Sc 3d": 6, "the rest": 7}, "states_at_the_fermi_level_per_eV_per_atom_of_its_element": {"Sc 3d": 0.39, "Co 3d": 1.29, "In 5s": 0.015, "In 5p": 0.44}}, "ground_state": {"method": "r²SCAN", "program": "our DFT code", "energy_above_hull_meV_per_atom": 7, "magnetic_order": "ferromagnetic"}, "notes_on_the_results": {"notes": ["Within 1.5 eV of the Fermi level the density of states, per eV and atom and averaged over about 0.1 eV, is highest (1.40) at +0.15 eV. It stays above half of that from −0.18 to +0.33 eV. Within 1.5 eV of the Fermi level it is lowest (0.54) at +0.45 eV."]}, "run_times": {"this_property": ["Our DFT code, r²SCAN single point with density of states (6 atoms, 9×9×9 k-mesh, 16×16×16 k-mesh for the density of states, spin-polarised): 95 s on 4 vCPUs (Intel Xeon)."]}}